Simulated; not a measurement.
{"formula": "Cu3Au", "space_group": "Pm-3m", "property": "the elastic constants, and the bulk, shear and Young's moduli", "method": {"name": "small strains, starting from the crystal as relaxed in r²SCAN+rVV10", "program": "our DFT code", "run_in": "r²SCAN+rVV10", "as_run": ["Our DFT code strained the relaxed crystal, in r²SCAN+rVV10."], "in_general": "The cell is strained slightly along each independent direction, its atoms are relaxed, and the elastic constants are read from the stresses, in the ground state's own method and magnetic order. The moduli are Hill's means for a dense polycrystal at 0 K. They say how a perfect crystal gives at first, and nothing of when it yields or breaks. Our DFT code, VASP or ABINIT gives the forces and stresses, and our own scripts fit the constants to them. Outside our DFT code they also relax the atoms, and they correct VASP's stress for its cutoff."}, "notes": ["Our DFT code strained the relaxed crystal, in r²SCAN+rVV10."], "structure": {"cell": {"a": 3.717}, "sites": [["Cu", "3c", 0, 0.5, 0.5], ["Au", "1a", 0, 0, 0]], "relaxed_in": "r²SCAN+rVV10", "starting_structure": "a measured one from the Crystallography Open Database"}, "values": {"bulk_modulus_in_GPa": 171, "shear_modulus_in_GPa": 55, "Young's_modulus_in_GPa": 150}, "notes_on_the_results": {"notes": ["Elastic constants in GPa (atoms relaxed under strains of about 2%): C₁₁ = 213, C₁₂ = 149, C₄₄ = 80.1.", "A polycrystal, by Hill's mean: bulk modulus 171 GPa, shear modulus 55.4 GPa, Young's modulus 150 GPa, Poisson's ratio 0.35."]}, "run_times": {"this_calculation": ["Our DFT code, r²SCAN+rVV10 relaxation in a fixed cell for the elastic constants, 2 runs (4 atoms, 20×20×20 k-mesh, 1 step): 19 to 22 s each on 16 vCPUs (AMD EPYC)."]}}